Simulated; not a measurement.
{"formula": "NaBa2AgO4", "space_group": "P4/mmm", "property": "lattice thermal conductivity", "of": {"temperature_K": 300}, "method": {"name": "the phonons' Boltzmann equation with three-phonon, four-phonon and isotope scattering, and wave-like tunnelling between branches, on forces from r²SCAN", "program": "The DFT code, phono3py 4.13 and FourPhonon 1.3, with our own scripts for the force constants", "known_error": "In our test of r²SCAN near 300 K on 44 crystals that are bonded in three dimensions, it lay typically 13% above single crystals' measured values and 50% above polycrystals', and one in ten was off by a factor of 2."}, "notes": ["The crystal is taken as perfectly ordered, and any mixing of its elements on one kind of site, as in a solid solution, would usually lower the conductivity, and greatly if their masses differ widely.", "The conductivity is a mean over directions, for the perfect lattice as it is at 0 K, whether or not that survives to this temperature.", "The force constants were fitted to the forces in 90 randomly displaced supercells, with Born charges found by perturbation theory with r²SCAN.", "The strongest bonds set the cubic forces' share, which says little of a loosely held atom.", "The carriers' medians are weighted by the heat that each mode carries, and that of the free path needn't be the product of the other two. These medians follow whichever modes still carry the heat, so more scattering can raise them.", "Branches are counted from the lowest at each wavevector.", "The phonons' mesh has 1,377 wavevectors, and a listed mode's share of the heat is that of all its equivalent wavevectors together. The modes nearest Γ also stand for the longer waves that the mesh misses, so their shares, and those of the lowest frequencies, depend on the mesh.", "Tunnelling between branches is in the conductivity, and is left out of the shares of the heat and of the medians.", "Wavevectors q are in the reciprocal axes of the conventional cell.", "The remaining notes are on the crystal's structure and ground state.", "In our tests on oxides and fluorides of Cu or Ag that is beyond divalent, the gap in r²SCAN was typically 45 to 65% narrower than HSE06's, which may itself be too wide."], "structure": {"cell": {"a": 6.058, "c": 3.649}, "sites": [["Na", "1a", 0, 0, 0], ["Ag", "1c", 0.5, 0.5, 0], ["Ba", "2e", 0, 0.5, 0.5], ["O", "4j", 0.2639, 0.2639, 0]], "relaxed_in": "r²SCAN", "starting_structure": "a calculated one, made by putting other elements into a structure from the Materials Project or the Crystallography Open Database and relaxing it with the learned potential PET-OMat"}, "values": {"conductivity_W_per_m_K": 4.4, "conductivity_by_axis_W_per_m_K": {"a": 4.1, "b": 4.1, "c": 5.2}, "isotopically_pure_conductivity_W_per_m_K": 4.5, "conductivity_in_100_nm_grains_W_per_m_K": 3.4, "conductivity_by_axis_within_one_100_nm_grain_W_per_m_K": {"a": 3.0, "b": 3.0, "c": 4.2}, "frequency_below_which_heat_is_carried_in_100_nm_grains_cm-1": {"50%": 78, "90%": 278}, "percent_of_heat_by_the_lowest_three_branches_in_100_nm_grains": 53, "lattice_thermal_diffusivity_mm2_per_s": 2.1, "isochoric_heat_capacity_MJ_per_m3_K": 2.15, "heat_carriers": {"median_free_path_nm": 17, "median_speed_km_per_s": 2.5, "median_lifetime_ps": 6.9, "percent_of_heat_capacity_that_carries_half_the_heat": 1.9}, "frequency_below_which_heat_is_carried_cm-1": {"50%": 67, "90%": 235}, "percent_of_heat_by_frequency_cm-1": {"0 to 50": 36, "50 to 100": 34, "100 to 150": 12, "150 to 200": 5, "200 to 250": 4, "250 to 300": 2, "300 to 350": 2, "350 to 400": 2, "over 400": 3}, "percent_of_heat_by_branch": {"1": 14, "2": 26, "3": 23, "4": 8, "5": 2, "6": 3, "7 to 24": 25}, "modes_that_carry_the_most_heat": [{"branch": 3, "at": "q = (1/9, 0, 0)", "equivalent_wavevectors": 4, "frequency_cm-1": 35, "speed_km_per_s": 5.5, "lifetime_ps": 43, "percent_of_heat": 5.4}, {"branch": 2, "at": "q = (1/9, 0, 1/17)", "equivalent_wavevectors": 8, "frequency_cm-1": 25, "speed_km_per_s": 3.2, "lifetime_ps": 48, "percent_of_heat": 3.2}, {"branch": 2, "at": "q = (1/9, 1/9, 0)", "equivalent_wavevectors": 4, "frequency_cm-1": 30, "speed_km_per_s": 3.3, "lifetime_ps": 70, "percent_of_heat": 2.6}, {"branch": 3, "at": "q = (1/9, 0, 1/17)", "equivalent_wavevectors": 8, "frequency_cm-1": 39, "speed_km_per_s": 4.8, "lifetime_ps": 14, "percent_of_heat": 2.2}, {"branch": 3, "at": "q = (0, 0, 1/17)", "equivalent_wavevectors": 2, "frequency_cm-1": 26, "speed_km_per_s": 4.7, "lifetime_ps": 55, "percent_of_heat": 2.1}, {"branch": 3, "at": "q = (1/9, 1/9, 0)", "equivalent_wavevectors": 4, "frequency_cm-1": 47, "speed_km_per_s": 5.1, "lifetime_ps": 20, "percent_of_heat": 1.8}, {"branch": 2, "at": "q = (1/9, 1/9, 1/17)", "equivalent_wavevectors": 8, "frequency_cm-1": 32, "speed_km_per_s": 3.1, "lifetime_ps": 28, "percent_of_heat": 1.6}, {"branch": 3, "at": "q = (1/9, 1/9, 1/17)", "equivalent_wavevectors": 8, "frequency_cm-1": 49, "speed_km_per_s": 4.7, "lifetime_ps": 12, "percent_of_heat": 1.6}], "heat_capacity_weighted_anharmonic_linewidth_percent_of_frequency": 2.7, "cubic_forces_at_classical_thermal_displacements_percent_of_harmonic": 18, "four_phonon_percent_of_heat_carrying_phonons_scattering": 8, "tunnelling_percent_of_conductivity": 5}, "ground_state": {"method": "r²SCAN", "program": "dft", "energy_above_hull_meV_per_atom": 0, "magnetic_order": "none"}, "notes_on_the_results": {"notes": ["The conductivity would be 9% higher without four-phonon scattering, and 1% lower in the relaxation-time approximation.", "Our own correction for the longest sound waves, which phono3py's mesh samples poorly, gives 9% of the conductivity.", "The grains' walls are taken to scatter every phonon. The conductivity in grains includes 0.21 W/(m K) of tunnelling, which was calculated again with the walls' scattering added to the modes' widths. The values by axis within one grain include tunnelling.", "Tunnelling isn't calculated again for the mean values without four-phonon scattering and with one isotope of each element, but is held at 0.21 W/(m K).", "By the fitted force constants, the lowest optical mode at Γ is 67 cm⁻¹, moving the atoms mostly along c, with 100% of its kinetic energy on Ba; and the lowest mode of the waves that double the cell, at X, is 50 cm⁻¹, moving the atoms mostly along c, with 70% of its kinetic energy on Ba and 20% on Ag. A mode can be low because its atoms are heavy, so these shares needn't show which atom is held most loosely.", "A separate calculation of its harmonic spectrum, by frozen waves, found no imaginary mode at its own wavevectors."]}, "run_times": {"this_property": ["Drawing of randomly displaced supercells: 1 s on 4 vCPUs (AMD EPYC).", "r²SCAN single point, 64 runs: from 11 s (32 atoms, 2×2×2 k-mesh) to 60 s (40 atoms, 10 k-points) on 4 vCPUs (Intel Xeon), summing to 30 min.", "r²SCAN single point, 30 runs: from 6 s (32 atoms, 18 k-points) to 36 s (40 atoms, 3×3×3 k-mesh) on 16 vCPUs, summing to 7.5 min.", "r²SCAN DFPT permittivity and Born charges with their ground state (8 atoms, 160 k-points, further k-points of its own for the field's response): 22 s on 16 vCPUs (Intel Xeon).", "phono3py and FourPhonon, phonon Boltzmann transport with three-phonon scattering and randomly sampled four-phonon processes, after a fit of force constants to given forces (8 atoms, 1,377 three-phonon q-points): 3.8 min on 16 vCPUs (Intel Xeon).", "Together these used 5.1 vCPU-hours."]}}